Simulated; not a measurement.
{"formula": "HfTiZn4", "space_group": "Pmmm", "property": "Bader charges", "method": {"name": "r²SCAN, with Bader's analysis of the density", "program": "our DFT code", "known_error": "In our tests on over 100 crystals, our DFT code's and VASP's mean charges of an element differed by 0.01 e in the median, and by about 0.3 e at most, in perchlorates, where our DFT code's match a calculation with all the electrons."}, "notes": ["A Bader charge is not an oxidation state: in a salt it's usually smaller, and in an alloy it also counts how the atoms share the space.", "Our own script averages the atoms' charges, and gives any maximum of the density on a bond between two like atoms of a non-metal or metalloid to those atoms.", "Electrons between the atoms, as in an electride, count as an atom's unless the density has a maximum there.", "The values leave out spin–orbit coupling.", "The remaining notes are on the crystal's structure and ground state.", "r²SCAN can give a metal moments that are too large, or that the real one lacks, and can choose the wrong order."], "values": {"mean_charges_e": {"Hf": 1.28, "Ti": 1.22, "Zn": -0.63}, "mean_basin_volumes_Å3": {"Hf": 15.3, "Ti": 12.2, "Zn": 16.8}}, "structure": {"cell": {"a": 3.007, "b": 4.261, "c": 7.386}, "sites": [["Hf", "1a", 0, 0, 0], ["Ti", "1g", 0, 0.5, 0.5], ["Zn", "2s", 0.5, 0, 0.3375], ["Zn", "2t", 0.5, 0.5, 0.1714]], "relaxed_in": "r²SCAN", "starting_structure": "a calculated one from the Alexandria database"}, "ground_state": {"method": "r²SCAN", "program": "our DFT code", "energy_above_hull_meV_per_atom": 49, "magnetic_order": "antiferromagnetic"}, "run_times": {"this_property": ["Our DFT code, r²SCAN single point with Bader charges (12 atoms, 480 k-points, spin-polarised): 29 s on 16 vCPUs (AMD EPYC)."]}}